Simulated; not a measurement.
{"series": "A molecule parts over two of the surface's atoms (the etchant: HX; the proton's relay: none; the surface: bare monoclinic HfO₂(001); the earlier steps: 1 × HX on one O; the atoms to which its halves are drawn: Hf and OH)", "what_changes": "the halogen X", "about": "These values are gathered from the members' own records, and the series may have further members that aren't given here. A pair of members is compared in the methods that have both. The methods disagree on it if two put it in opposite orders, each by more than any stated margin, and it's otherwise too close to tell if one is within that margin. Signs are counted likewise. A percentage is null where the mean size is within the margin. Agreement between methods doesn't show that they're right.", "quantities": [{"quantity": "the barrier from the lowest earlier minimum on the surface to the saddle, in eV", "methods_and_checks": ["Plane-wave PAW DFT on slabs in the DFT code, with no zero-point terms. A learned potential proposed the structures, r²SCAN+rVV10 converged them, and any other method is a single point on those. This sort of step hasn't been checked against measurements. Where 17 saddles from the same search were set against experiments, mostly for small molecules on silicon and metals, r²SCAN+rVV10's energy from the gas was off by 0.38 eV on average (70% of their mean size), and too low in 16. RPBE has no dispersion term, so can put a state that dispersion binds, as it does a large adsorbed molecule, far too high. The methods' agreement is therefore also counted without it."], "members": [{"member": "F", "note": "Its own record lists a doubt.", "r²SCAN+rVV10": 0.66, "HSE06-D3(BJ)": 0.69, "rev-vdW-DF2": 0.62, "RPBE": 0.57, "ωB97M-V": 0.74}, {"member": "Cl", "note": "No path was found."}, {"member": "Br", "note": "Its own record lists a doubt. Its path starts after some of the surface's atoms have changed their bonds, whose barrier wasn't calculated. It counts from a form of the surface 0.20 eV below the prepared one.", "r²SCAN+rVV10": 0.44, "HSE06-D3(BJ)": 0.39, "rev-vdW-DF2": 0.38, "RPBE": 0.21, "ωB97M-V": 0.67}], "agreement": {"margin": 0.03, "all methods but RPBE": {"on_each_member's_sign": {"agree": 2, "disagree": 0}, "on_each_pair's_order": {"agree": 1, "disagree": 0}}, "all methods": {"on_each_member's_sign": {"agree": 2, "disagree": 0}, "on_each_pair's_order": {"agree": 1, "disagree": 0}}, "HSE06-D3(BJ) against r²SCAN+rVV10": {"on_each_member's_sign": {"agree": 2, "disagree": 0}, "on_each_pair's_order": {"agree": 1, "disagree": 0}, "mean_difference": -0.01, "mean_absolute_difference_as_percent_of_the_mean_size": 7.3, "mean_absolute_difference_in_changes_between_members_as_percent_of_their_mean_size": 36.4}, "rev-vdW-DF2 against r²SCAN+rVV10": {"on_each_member's_sign": {"agree": 2, "disagree": 0}, "on_each_pair's_order": {"agree": 1, "disagree": 0}, "mean_difference": -0.05, "mean_absolute_difference_as_percent_of_the_mean_size": 9.1, "mean_absolute_difference_in_changes_between_members_as_percent_of_their_mean_size": 9.1}, "ωB97M-V against r²SCAN+rVV10": {"on_each_member's_sign": {"agree": 2, "disagree": 0}, "on_each_pair's_order": {"agree": 1, "disagree": 0}, "mean_difference": 0.155, "mean_absolute_difference_as_percent_of_the_mean_size": 28.2, "mean_absolute_difference_in_changes_between_members_as_percent_of_their_mean_size": 68.2}, "RPBE against r²SCAN+rVV10": {"on_each_member's_sign": {"agree": 2, "disagree": 0}, "on_each_pair's_order": {"agree": 1, "disagree": 0}, "mean_difference": -0.16, "mean_absolute_difference_as_percent_of_the_mean_size": 29.1, "mean_absolute_difference_in_changes_between_members_as_percent_of_their_mean_size": 63.6}}}, {"quantity": "the largest rise on the whole way from the reactants to the products, any desorption included, in eV", "methods_and_checks": ["Plane-wave PAW DFT on slabs in the DFT code, with no zero-point terms. A learned potential proposed the structures, r²SCAN+rVV10 converged them, and any other method is a single point on those. This sort of step hasn't been checked against measurements. Where 17 saddles from the same search were set against experiments, mostly for small molecules on silicon and metals, r²SCAN+rVV10's energy from the gas was off by 0.38 eV on average (70% of their mean size), and too low in 16. RPBE has no dispersion term, so can put a state that dispersion binds, as it does a large adsorbed molecule, far too high. The methods' agreement is therefore also counted without it."], "members": [{"member": "F", "note": "Its own record lists a doubt. In r²SCAN+rVV10 its surface after the step lies 1.33 eV above the lowest product found, so a better way to the gas may need up to that much less.", "r²SCAN+rVV10": 1.94, "HSE06-D3(BJ)": 1.88, "rev-vdW-DF2": 1.7, "RPBE": 1.05, "ωB97M-V": 1.9}, {"member": "Cl", "note": "No path was found."}, {"member": "Br", "note": "Its own record lists a doubt. Its path starts after some of the surface's atoms have changed their bonds, whose barrier wasn't calculated. It counts from a form of the surface 0.20 eV below the prepared one. Once what leaves is taken away, Br97 moves by 1.8 Å and bonds to Hf81. No path with both motions was calculated, and one may rise higher.", "r²SCAN+rVV10": 0.53, "HSE06-D3(BJ)": 0.39, "rev-vdW-DF2": 0.44, "RPBE": 0.21, "ωB97M-V": 0.67}], "agreement": {"margin": 0.03, "all methods but RPBE": {"on_each_member's_sign": {"agree": 2, "disagree": 0}, "on_each_pair's_order": {"agree": 1, "disagree": 0}}, "all methods": {"on_each_member's_sign": {"agree": 2, "disagree": 0}, "on_each_pair's_order": {"agree": 1, "disagree": 0}}, "HSE06-D3(BJ) against r²SCAN+rVV10": {"on_each_member's_sign": {"agree": 2, "disagree": 0}, "on_each_pair's_order": {"agree": 1, "disagree": 0}, "mean_difference": -0.1, "mean_absolute_difference_as_percent_of_the_mean_size": 8.1, "mean_absolute_difference_in_changes_between_members_as_percent_of_their_mean_size": 5.7}, "rev-vdW-DF2 against r²SCAN+rVV10": {"on_each_member's_sign": {"agree": 2, "disagree": 0}, "on_each_pair's_order": {"agree": 1, "disagree": 0}, "mean_difference": -0.165, "mean_absolute_difference_as_percent_of_the_mean_size": 13.4, "mean_absolute_difference_in_changes_between_members_as_percent_of_their_mean_size": 10.6}, "ωB97M-V against r²SCAN+rVV10": {"on_each_member's_sign": {"agree": 2, "disagree": 0}, "on_each_pair's_order": {"agree": 1, "disagree": 0}, "mean_difference": 0.05, "mean_absolute_difference_as_percent_of_the_mean_size": 7.3, "mean_absolute_difference_in_changes_between_members_as_percent_of_their_mean_size": 12.8}, "RPBE against r²SCAN+rVV10": {"on_each_member's_sign": {"agree": 2, "disagree": 0}, "on_each_pair's_order": {"agree": 1, "disagree": 0}, "mean_difference": -0.605, "mean_absolute_difference_as_percent_of_the_mean_size": 49.0, "mean_absolute_difference_in_changes_between_members_as_percent_of_their_mean_size": 40.4}}}, {"quantity": "the saddle's energy from the gas, in eV", "methods_and_checks": ["Plane-wave PAW DFT on slabs in the DFT code, with no zero-point terms. A learned potential proposed the structures, r²SCAN+rVV10 converged them, and any other method is a single point on those. This sort of step hasn't been checked against measurements. Where 17 saddles from the same search were set against experiments, mostly for small molecules on silicon and metals, r²SCAN+rVV10's energy from the gas was off by 0.38 eV on average (70% of their mean size), and too low in 16. RPBE has no dispersion term, so can put a state that dispersion binds, as it does a large adsorbed molecule, far too high. The methods' agreement is therefore also counted without it."], "members": [{"member": "F", "note": "Its own record lists a doubt.", "r²SCAN+rVV10": -0.22, "HSE06-D3(BJ)": -0.01, "rev-vdW-DF2": -0.07, "RPBE": 0.36, "ωB97M-V": -0.05}, {"member": "Cl", "note": "No path was found."}, {"member": "Br", "note": "Its own record lists a doubt. Its path starts after some of the surface's atoms have changed their bonds, whose barrier wasn't calculated. It counts from a form of the surface 0.20 eV below the prepared one.", "r²SCAN+rVV10": -0.24, "HSE06-D3(BJ)": -0.3, "rev-vdW-DF2": -0.17, "RPBE": 0.2, "ωB97M-V": -0.03}], "agreement": {"margin": 0.03, "all methods but RPBE": {"on_each_member's_sign": {"agree": 0, "disagree": 0, "too_close_to_tell": 2}, "on_each_pair's_order": {"agree": 0, "disagree": 0, "too_close_to_tell": 1}}, "all methods": {"on_each_member's_sign": {"agree": 0, "disagree": 2}, "on_each_pair's_order": {"agree": 0, "disagree": 0, "too_close_to_tell": 1}}, "HSE06-D3(BJ) against r²SCAN+rVV10": {"on_each_member's_sign": {"agree": 1, "disagree": 0, "too_close_to_tell": 1}, "on_each_pair's_order": {"agree": 0, "disagree": 0, "too_close_to_tell": 1}, "mean_difference": 0.075, "mean_absolute_difference_as_percent_of_the_mean_size": 58.7, "mean_absolute_difference_in_changes_between_members_as_percent_of_their_mean_size": null}, "rev-vdW-DF2 against r²SCAN+rVV10": {"on_each_member's_sign": {"agree": 2, "disagree": 0}, "on_each_pair's_order": {"agree": 0, "disagree": 0, "too_close_to_tell": 1}, "mean_difference": 0.11, "mean_absolute_difference_as_percent_of_the_mean_size": 47.8, "mean_absolute_difference_in_changes_between_members_as_percent_of_their_mean_size": null}, "ωB97M-V against r²SCAN+rVV10": {"on_each_member's_sign": {"agree": 1, "disagree": 0, "too_close_to_tell": 1}, "on_each_pair's_order": {"agree": 0, "disagree": 0, "too_close_to_tell": 1}, "mean_difference": 0.19, "mean_absolute_difference_as_percent_of_the_mean_size": 82.6, "mean_absolute_difference_in_changes_between_members_as_percent_of_their_mean_size": null}, "RPBE against r²SCAN+rVV10": {"on_each_member's_sign": {"agree": 0, "disagree": 2}, "on_each_pair's_order": {"agree": 0, "disagree": 0, "too_close_to_tell": 1}, "mean_difference": 0.51, "mean_absolute_difference_as_percent_of_the_mean_size": 221.7, "mean_absolute_difference_in_changes_between_members_as_percent_of_their_mean_size": null}}}, {"quantity": "the adsorption energy, in eV", "methods_and_checks": ["Plane-wave PAW DFT on slabs in the DFT code, with no zero-point terms. A learned potential proposed the structures, r²SCAN+rVV10 converged them, and any other method is a single point on those. This sort of step hasn't been checked against measurements. Where 17 saddles from the same search were set against experiments, mostly for small molecules on silicon and metals, r²SCAN+rVV10's energy from the gas was off by 0.38 eV on average (70% of their mean size), and too low in 16. RPBE has no dispersion term, so can put a state that dispersion binds, as it does a large adsorbed molecule, far too high. The methods' agreement is therefore also counted without it."], "members": [{"member": "F", "note": "Its own record lists a doubt.", "HSE06-D3(BJ)": -0.7, "RPBE": -0.21, "ωB97M-V": -0.79}, {"member": "Br", "note": "Its own record lists a doubt. Its path starts after some of the surface's atoms have changed their bonds, whose barrier wasn't calculated. It counts from a form of the surface 0.20 eV below the prepared one.", "HSE06-D3(BJ)": -0.69, "rev-vdW-DF2": -0.55, "RPBE": -0.01, "ωB97M-V": -0.7}]}, {"quantity": "the reaction energy, in eV", "methods_and_checks": ["Plane-wave PAW DFT on slabs in the DFT code, with no zero-point terms. A learned potential proposed the structures, r²SCAN+rVV10 converged them, and any other method is a single point on those. This sort of step hasn't been checked against measurements. Where 17 saddles from the same search were set against experiments, mostly for small molecules on silicon and metals, r²SCAN+rVV10's energy from the gas was off by 0.38 eV on average (70% of their mean size), and too low in 16. RPBE has no dispersion term, so can put a state that dispersion binds, as it does a large adsorbed molecule, far too high. The methods' agreement is therefore also counted without it."], "members": [{"member": "F", "note": "Its own record lists a doubt. It's to the lowest product found. The path's own is +1.06 eV in r²SCAN+rVV10. The lowest product also has Hf81–O94 formed, and Hf82–O94 parted, which its energy includes. ", "r²SCAN+rVV10": -0.26, "HSE06-D3(BJ)": -0.21, "rev-vdW-DF2": -0.23, "RPBE": -0.36, "ωB97M-V": -0.21}, {"member": "Cl", "note": "Its own record lists a doubt. It's to the lowest product found. The first search's product gives +0.25 eV in r²SCAN+rVV10, from a higher form of the surface. The lowest product also has Hf81–Cl97 and Hf88–O91 formed, and Hf86–O91 parted, compared with the higher form of the surface. This value counts from a form of the surface 0.21 eV below the prepared one in r²SCAN+rVV10. ", "r²SCAN+rVV10": -0.09, "HSE06-D3(BJ)": -0.22, "rev-vdW-DF2": -0.07, "RPBE": -0.12, "ωB97M-V": -0.09}, {"member": "Br", "note": "Its own record lists a doubt. Its path starts after some of the surface's atoms have changed their bonds, whose barrier wasn't calculated. It counts from a form of the surface 0.20 eV below the prepared one.", "r²SCAN+rVV10": -0.15, "HSE06-D3(BJ)": -0.34, "rev-vdW-DF2": -0.11, "RPBE": -0.11, "ωB97M-V": -0.16}], "agreement": {"margin": 0.03, "all methods but RPBE": {"on_each_member's_sign": {"agree": 3, "disagree": 0}, "on_each_pair's_order": {"agree": 1, "disagree": 1, "too_close_to_tell": 1}}, "all methods": {"on_each_member's_sign": {"agree": 3, "disagree": 0}, "on_each_pair's_order": {"agree": 0, "disagree": 1, "too_close_to_tell": 2}}, "HSE06-D3(BJ) against r²SCAN+rVV10": {"on_each_member's_sign": {"agree": 3, "disagree": 0}, "on_each_pair's_order": {"agree": 1, "disagree": 1, "too_close_to_tell": 1}, "mean_difference": -0.09, "mean_absolute_difference_as_percent_of_the_mean_size": 74.0, "mean_absolute_difference_in_changes_between_members_as_percent_of_their_mean_size": 141.2}, "rev-vdW-DF2 against r²SCAN+rVV10": {"on_each_member's_sign": {"agree": 3, "disagree": 0}, "on_each_pair's_order": {"agree": 3, "disagree": 0}, "mean_difference": 0.03, "mean_absolute_difference_as_percent_of_the_mean_size": 18.0, "mean_absolute_difference_in_changes_between_members_as_percent_of_their_mean_size": 11.8}, "ωB97M-V against r²SCAN+rVV10": {"on_each_member's_sign": {"agree": 3, "disagree": 0}, "on_each_pair's_order": {"agree": 3, "disagree": 0}, "mean_difference": 0.0133, "mean_absolute_difference_as_percent_of_the_mean_size": 12.0, "mean_absolute_difference_in_changes_between_members_as_percent_of_their_mean_size": 35.3}, "RPBE against r²SCAN+rVV10": {"on_each_member's_sign": {"agree": 3, "disagree": 0}, "on_each_pair's_order": {"agree": 2, "disagree": 0, "too_close_to_tell": 1}, "mean_difference": -0.03, "mean_absolute_difference_as_percent_of_the_mean_size": 34.0, "mean_absolute_difference_in_changes_between_members_as_percent_of_their_mean_size": 82.4}}}]}